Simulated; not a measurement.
{"formula": "Ti3Co2Pt", "space_group": "P4/mmm", "property": "optical response and colour of a metal", "method": {"name": "r²SCAN", "program": "dft", "known_error": "In our tests on 21 metals, its reflectance near 633 nm missed the measured one by 4 percentage points in the median, but by 19 to 28 in copper, TiN and AuAl₂, and in an earlier test by 38 in VN."}, "notes": ["The spectrum is that of independent particles, without local fields or spin–orbit coupling. The free electrons' damping isn't calculated, but taken as 0.1 eV. The transitions between bands are smeared by 0.1 eV, and their lifetimes, which would smooth peaks and dips, are left out.", "A reflectance is a flat surface's at normal incidence, and the colour is that of its mirror reflection in daylight. They and ε are means over polarisations. The film is free-standing and has that mean ε, and the sunlight is AM1.5G. The sphere is far smaller than the wavelength, and a value for a range is a mean over photon energy. The dip is the lowest clear local minimum from 390 to 750 nm, and its place is only rough.", "These are the figures of the magnetic order that is given, and can change much with that order. The plasma energy and colour can be far off if the moments are false.", "The lowest plasmon is taken as the first energy at which ε₁ rises through zero with an ε₂ under 2, or under 5 if that zero is sharp. The strongest peak of energy loss can lie far higher. Over 8 eV ε₁ often grazes zero, so the plasmon can be many eV wide, and another zero could have counted. Its energy hasn't been tested against measurement.", "The remaining notes are on the crystal's structure and ground state.", "r²SCAN puts the magnetic metals Cr, Fe and Co too low in energy beside many of their compounds, so one that has been made can seem unstable, most of all where that element is among its competing phases.", "r²SCAN can give a metal moments that are too large, or that the real one lacks, and can choose the wrong order."], "caution": "The crystal's structure or ground state is in some doubt; see the notes after the results.", "structure": {"cell": {"a": 3.076, "c": 9.015}, "sites": [["Ti", "1a", 0, 0, 0], ["Ti", "2g", 0, 0, 0.3209], ["Co", "2h", 0.5, 0.5, 0.1649], ["Pt", "1d", 0.5, 0.5, 0.5]], "relaxed_in": "r²SCAN", "starting_structure": "a calculated one from the Alexandria database"}, "values": {"unscreened_plasma_energy_of_free_electrons_eV": 4.07, "least_unscreened_plasma_energy_over_polarisations_eV": 2.78, "polarisation_of_plasmon_and_onset": "across c", "lowest_plasmon_eV": 14.71, "interband_onset_eV": null, "reflectance_percent": {"450 nm": 51, "550 nm": 47, "633 nm": 45, "650 nm": 45}, "permittivity_at_633_nm": {"ε1": 9.7, "ε2": 17}, "dip_in_reflectance": {"wavelength_nm": 720, "reflectance_percent": 43}, "interband_ε2": {"0.5 eV": 55, "0.75 eV": 38, "1 eV": 24, "1.25 eV": 19, "1.5 eV": 15, "2 eV": 17, "3 eV": 23, "5 eV": 11}, "colour_CIELAB": {"L*": 74, "a*": 1, "b*": -3, "C*": 3}, "sunlight_absorbed_by_an_opaque_piece_percent": 46, "daylight_through_a_10_nm_film_percent": 24, "width_of_hyperbolic_range_eV": 0.0, "absorption_of_a_small_sphere_in_water_um2_per_um3": {"400 to 700 nm": 9.7, "700 to 1350 nm": 7.1}, "mean_interband_ε2_from_800_to_2500_nm": 28}, "ground_state": {"method": "r²SCAN", "program": "dft", "energy_above_hull_meV_per_atom": 48, "magnetic_order": "ferromagnetic", "kind_of_order_is_decided_in_this_method": false}, "notes_on_the_results": {"notes": ["The free electrons' plasma energy is 4.07 eV (4.6 across c and 2.8 along c). The plasmon is given for light polarised across c, where the crystal conducts best. That polarisation's ε₁ first rises through zero at 1.48 eV, but with an ε₂ of 14 that is too damped to count as a plasmon. The lowest zero that is sharp, or has little loss, is the plasmon at 14.71 eV.", "Up to 8 eV, the mean ε₂ of the transitions between bands has a local peak of 23 at 2.9 eV. For light polarised across c, the ε₂ of the transitions between bands is already over 1 at 0.3 eV, the lowest energy that is looked at, so no onset is given. A clear window, in which it stays under 1 just above the plasmon, is looked for only where the plasmon lies under 5 eV.", "At 633 nm, depending on the polarisation, it reflects 42% across c and 50% along c, a contrast of 8 points.", "Between 0.5 and 5 eV, a small sphere of it in water absorbs with its most prominent peak at 1.54 eV, where its cross-section for each volume is 9.4 μm² per μm³ and ε is 1.5 + 13i for the polarisation that absorbs most. By 5 eV that cross-section has risen further, to 46. The sphere's plasmon needs ε₁ near −3.5 and a small ε₂.", "From 1.10 eV to 1.48 eV, ε₁ is negative for one polarisation and positive for another, and that is the widest of several such stretches. But to count as hyperbolic it has to be larger in size than ε₂ in both, and no such range is 0.05 eV wide. Within that stretch it comes nearest at 1.32 eV, where ε is −4.5 + 17i across c and 5.8 + 22i along c.", "The remaining notes are on the crystal's structure and ground state.", "The crystal's relaxation moved far from the starting structure.", "The magnetic order is undecided, since the lowest states are too close to rank with confidence."]}, "run_times": {"this_property": ["r²SCAN single point with independent-particle optics (6 atoms, 1,014 k-points, 507-point k-mesh for the optics, 105 bands, k·p interpolation between the k-points, spin-polarised): 1.7 min on 4 vCPUs (AMD EPYC)."]}}